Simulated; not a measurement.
{"reaction": "YCp2(NHtBu) → YCp2 + NHtBu", "what": "Loss of NHtBu from (tert-butylamido)bis(cyclopentadienyl)yttrium as a radical, in the gas", "ligands": {"Cp": "cyclopentadienyl", "NHtBu": "tert-butylamido"}, "about": "Each species is calculated as one uncharged molecule in vacuum, in its lowest form found, whatever its form in a real solid, liquid or vapour. Molecules are chosen to fill series, and some have never been made.", "series": ["Loss of NHtBu from MCp2(NHtBu) as a radical, in the gas", "Loss of X from YCp2X as a radical, in the gas", "Loss of NHtBu from Y(NHtBu)Z2 as a radical, in the gas"], "method": {"program": "The DFT code, in Gaussian basis sets, with all electrons and scalar relativity (X2C).", "structures": "Shapes, conformers and spins were searched with the learned potential OrbMol-v2. The lowest few of each spin were then relaxed in PBE0-D3(BJ), which also gave the harmonic vibrations. That used x2c-TZVPPall on C and H, and the energies' basis on other atoms.", "energies": "Single points on those structures, each with a search for lower electronic states, in x2c-TZVPPall (quadruple zeta from K on) with added diffuse functions, and with no counterpoise correction. Open shells are unrestricted, and so is a singlet where that lowers it. Each species has the spin that is lowest in ωB97M-V, which is the main method. ωB97M(2) is a double hybrid. Its second-order term can fail badly for a partly filled d shell, above all in the first row.", "CCSD(T)": "On restricted Hartree–Fock orbitals, in x2c-TZVPPall, plus MP2's change on going to x2c-QZVPPall with added diffuse functions. Hf to Hg instead have cc-pwCVTZ-PP and cc-pwCVQZ-PP, with core potentials. The valence is correlated, with any shells just under it, and the rest is frozen. It isn't extrapolated to a complete basis.", "thermal_terms": "An ideal gas at 1 bar, of rigid rotors with PBE0-D3(BJ)'s unscaled harmonic vibrations. The entropy of modes under about 100 cm⁻¹ is damped by Grimme's formula. Only one conformer counts, so entropies and free energies of floppy molecules are rough. All the methods share these terms, and the spin–orbit shift.", "charges_and_bond_orders": "Intrinsic charges and spin populations come from the DFT code's own form of intrinsic atomic orbitals, and bond orders are Wiberg–Mayer indices in similar orbitals.", "spin_orbit_coupling": "Its shift is that of self-consistent two-component PBE0, in a triple-zeta basis with spin–orbit core potentials on heavy atoms. A light degenerate radical has its first-order lowering instead, and a free F, Cl or Br atom has its hydride's shift plus that lowering (an atom's from the DFT code's built-in PBE atom)."}, "check_against_measurements": "This reaction counts as unchecked, as the check had too few cases like it. On 30 measured transition metals' bond enthalpies (nearly all to F, Cl or methyl, and none of them to Zr or Hf), ωB97M-V is off by a mean of 18 kJ/mol (4.8%), and passes the marks that were set beforehand.", "check_of_the_search": "Of 139 random reactions that were searched again, with 2.5 times the effort and other random starts, 0 of 263 species and 2 of 32 saddles came out over 4 kJ/mol lower. The largest fall in a barrier was 41 kJ/mol (13%). The reaction enthalpies moved by a mean of 0.1 kJ/mol (0.04%). That leaves out 1 whose repeat hadn't ended.", "doubts": ["Some of these results are doubtful; see the notes after them."], "products_less_reactants": {"enthalpy_at_298_K_kJ_per_mol": {"ωB97M-V": 393.2, "PBE0-D3(BJ)": 370.9, "r²SCAN-D4": 366.8, "ωB97M(2)": 386.5, "CCSD(T)": 393.4}, "agreement": "The 5 values agree on its sign. They span 27 kJ/mol, or 7% of ωB97M-V's.", "its_parts_kJ_per_mol": {"ωB97M-V electronic energy": 402.1, "spin–orbit shift": 0.0, "PBE0-D3(BJ) zero-point energy": -9.2, "heating to 298 K": 0.3}, "PBE0-D3(BJ)_entropy_at_298_K_J_per_mol_K": 197, "ωB97M-V_Gibbs_energy_at_1_bar_kJ_per_mol": {"298 K": 334, "500 K": 292, "700 K": 250}, "D3(BJ)_dispersion's_part_of_PBE0's_value_kJ_per_mol": 21.2}, "the_broken_bond_in_PBE0-D3(BJ)": {"ligand": "NHtBu", "distances_Å": {"Y–N": 2.156}, "bond_order": 0.97, "relaxed_force_constant_N_per_m": 211, "ligand's_intrinsic_charge_e": -0.37, "ligand's_Bader_charge_e": -0.67, "electronic_energy_to_part_the_unrelaxed_fragments_kJ_per_mol": 385, "their_relaxation_afterwards_kJ_per_mol": {"the rest": -2, "the ligand": -4}}, "ceilings_on_the_rate": {"method": "A rough ceiling, as no path was searched: the equilibrium constant, times the rate at which the two products would rejoin if every collision of hard spheres 5 Å across did so, and at most kT/h. A barrier to rejoining, a change of spin or the need to line up makes the real rate lower, perhaps by powers of ten. It's the forward rate alone, in the high-pressure limit, so a small molecule at a reactor's pressure can be far slower, and a surface far faster. The rates aren't checked against measurements, and an error of 10 kJ/mol changes one 8-fold at 300 °C. The methods share their entropies, whose error can be tenfold too, and isn't in the spread.", "200 °C": {"log10_of_the_rate_per_s": {"ωB97M-V": -23.1, "PBE0-D3(BJ)": -20.7, "r²SCAN-D4": -20.2, "ωB97M(2)": -22.4, "CCSD(T)": -23.2}, "spread_across_methods_in_powers_of_ten": 2.9, "in_ωB97M-V": {"set_by": "the products' parting", "ΔH_kJ_per_mol": 391, "log10_of_the_prefactor_of_exp(−ΔH/RT)_per_s": 20.1}}, "300 °C": {"log10_of_the_rate_per_s": {"ωB97M-V": -15.5, "PBE0-D3(BJ)": -13.5, "r²SCAN-D4": -13.1, "ωB97M(2)": -14.9, "CCSD(T)": -15.6}, "spread_across_methods_in_powers_of_ten": 2.4, "in_ωB97M-V": {"set_by": "the products' parting", "ΔH_kJ_per_mol": 390, "log10_of_the_prefactor_of_exp(−ΔH/RT)_per_s": 20.0}}, "400 °C": {"log10_of_the_rate_per_s": {"ωB97M-V": -10.2, "PBE0-D3(BJ)": -8.5, "r²SCAN-D4": -8.1, "ωB97M(2)": -9.7, "CCSD(T)": -10.2}, "spread_across_methods_in_powers_of_ten": 2.1, "in_ωB97M-V": {"set_by": "the products' parting", "ΔH_kJ_per_mol": 389, "log10_of_the_prefactor_of_exp(−ΔH/RT)_per_s": 20.0}}}, "species": [{"species": "YCp2(NHtBu)", "name": "(tert-butylamido)bis(cyclopentadienyl)yttrium", "formula": "C14H20NY", "spin": "singlet", "starts_relaxed": {"by the learned potential": 32, "by DFT, until clearly higher": 3}, "in_PBE0-D3(BJ)": {"bonds_to_the_centre": [{"ligand": "Cp", "count": 2, "binds": "by 5 of its 5 possible donor atoms", "distances_Å": {"Y–C": [2.636, 2.638, 2.639, 2.639, 2.649]}, "sum_of_those_bonds'_orders": 0.99, "ligand's_intrinsic_charge_e": -0.43}, {"ligand": "NHtBu", "count": 1, "distances_Å": {"Y–N": 2.156}, "bond_order": 0.97, "relaxed_force_constant_N_per_m": 211, "ligand's_intrinsic_charge_e": -0.37}], "angles_degrees": {"Cp–Y–Cp": [133], "Cp–Y–N": [109, 118]}, "centre's_charge_e": {"intrinsic": 1.24, "Bader": 1.99}, "dipole_moment_D": 0.57, "highest_filled_level_eV": -5.93, "orbital_gap_eV": 4.75, "zero_point_energy_kJ_per_mol": 800.1, "entropy_at_298_K_J_per_mol_K": 560, "strongest_harmonic_infrared_bands_[cm⁻¹,km/mol]": [[791, 398], [1039, 78], [1255, 148], [3032, 71], [3121, 111]], "atoms_Å": "Y 0.000 0.000 0.000; C 1.345 0.981 2.048; C 0.040 1.509 2.165; C -0.166 2.405 1.097; C 1.003 2.418 0.309; C 1.940 1.543 0.903; H 1.809 0.278 2.723; H -0.665 1.293 2.956; H -1.059 2.981 0.915; H 1.166 3.020 -0.574; H 2.939 1.349 0.543; C -2.436 0.707 -0.766; C -2.568 -0.580 -0.209; C -1.908 -1.495 -1.062; C -1.356 -0.769 -2.133; C -1.674 0.597 -1.946; H -2.845 1.619 -0.357; H -3.114 -0.831 0.689; H -1.842 -2.563 -0.916; H -0.796 -1.181 -2.959; H -1.414 1.407 -2.611; C 3.524 -2.129 -1.262; C 2.552 -2.382 -0.105; C 2.299 -3.885 0.015; C 3.182 -1.888 1.190; N 1.295 -1.688 -0.345; H 4.476 -2.646 -1.112; H 3.720 -1.059 -1.358; H 3.092 -2.477 -2.203; H 1.854 -4.273 -0.905; H 1.609 -4.087 0.837; H 3.226 -4.436 0.197; H 2.505 -2.056 2.030; H 3.404 -0.822 1.134; H 4.117 -2.416 1.391; H 0.801 -2.234 -1.048"}}, {"species": "YCp2", "name": "bis(cyclopentadienyl)yttrium", "formula": "C10H10Y", "spin": "doublet", "⟨S²⟩_in_ωB97M-V": 0.751, "starts_relaxed": {"by the learned potential": 32, "by DFT, until clearly higher": 3}, "in_PBE0-D3(BJ)": {"bonds_to_the_centre": [{"ligand": "Cp", "count": 2, "binds": "by 5 of its 5 possible donor atoms", "distances_Å": {"Y–C": [2.611, 2.612, 2.614, 2.622, 2.627]}, "sum_of_those_bonds'_orders": 1.11, "ligand's_intrinsic_charge_e": -0.4}], "angles_degrees": {"Cp–Y–Cp": [136]}, "centre's_charge_e": {"intrinsic": 0.79, "Bader": 1.38}, "centre's_intrinsic_spin_population": 0.97, "dipole_moment_D": 0.14, "highest_filled_level_eV": -3.43, "orbital_gap_eV": 1.95, "zero_point_energy_kJ_per_mol": 439.0, "entropy_at_298_K_J_per_mol_K": 425, "strongest_harmonic_infrared_bands_[cm⁻¹,km/mol]": [[788, 168], [795, 180], [851, 52], [1038, 49], [3229, 101]], "atoms_Å": "Y 0.000 0.000 0.000; C 0.299 0.209 -2.585; C 0.656 -1.117 -2.268; C 1.850 -1.074 -1.516; C 2.226 0.276 -1.367; C 1.263 1.071 -2.023; H -0.562 0.514 -3.163; H 0.127 -2.008 -2.573; H 2.388 -1.929 -1.133; H 3.102 0.641 -0.851; H 1.276 2.148 -2.100; C -2.515 0.608 -0.362; C -2.476 -0.087 0.864; C -1.775 0.711 1.792; C -1.385 1.902 1.142; C -1.846 1.837 -0.189; H -2.990 0.266 -1.269; H -2.919 -1.052 1.060; H -1.582 0.462 2.825; H -0.852 2.728 1.589; H -1.716 2.599 -0.943"}}, {"species": "NHtBu", "name": "tert-butylaminyl radical", "formula": "C4H10N", "smiles": "CC(C)(C)[NH]", "spin": "doublet", "⟨S²⟩_in_ωB97M-V": 0.754}], "notes_on_the_results": {"doubts": ["The DFT code warned of YCp2 in CCSD(T) (large singles), so that method's value is less sure."]}, "run_times": ["search over shapes, conformers and spins, with the learned potential OrbMol-v2, 3 runs (15 to 36 atoms): 44 to 414 s each on 4 vCPUs (AMD EPYC).", "PBE0-D3(BJ) relaxations and vibrations, in the DFT code (36 atoms): 882 s on 16 vCPUs (AMD EPYC).", "single points in four functionals, with PBE0's charges and bond orders, in the DFT code (36 atoms): 398 s on 16 vCPUs (AMD EPYC).", "PBE0-D3(BJ) relaxations and vibrations, in the DFT code (21 atoms): 814 s on 8 vCPUs (AMD EPYC).", "single points in four functionals, with PBE0's charges and bond orders, in the DFT code (21 atoms): 491 s on 8 vCPUs (AMD EPYC).", "PBE0-D3(BJ) relaxations and vibrations, in the DFT code (15 atoms): 48 s on 4 vCPUs (AMD EPYC).", "single points in four functionals, with PBE0's charges and bond orders, in the DFT code (15 atoms): 65 s on 4 vCPUs (AMD EPYC).", "PBE0 single points without and with spin–orbit coupling, in the DFT code (36 atoms): 50 s on 16 vCPUs (AMD EPYC).", "CCSD(T) in a triple-zeta basis, and MP2 in a quadruple-zeta one, in the DFT code, 2 runs (21 to 36 atoms): 86 to 146 s each on one H200.", "PBE0 single points without and with spin–orbit coupling, in the DFT code (21 atoms): 301 s on 8 vCPUs (AMD EPYC).", "PBE0 single points without and with spin–orbit coupling, in the DFT code (15 atoms): 109 s on 4 vCPUs (AMD EPYC).", "CCSD(T) in a triple-zeta basis, and MP2 in a quadruple-zeta one, in the DFT code (15 atoms): 133 s on 16 vCPUs (AMD EPYC).", "PBE0-D3(BJ) single points of the two unrelaxed fragments, in the DFT code (21 atoms): 20 s on 16 vCPUs (AMD EPYC)."]}